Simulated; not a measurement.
{"material": "amorphous Cu₃₈Pt₂₉Y₂₁Zr₁₂", "family": "amorphous metals", "design": {"base": "Cu", "second": "Zr", "second_percent": 12, "third": "Pt", "third_percent": 29, "fourth": "Y", "fourth_percent": 21}, "nominal_atomic_percent": {"Cu": 38.0, "Pt": 29.0, "Y": 21.0, "Zr": 12.0}, "method": "The learned potential PET-MAD-S 1.6 cooled 6 melts of about 100 atoms (starting temperature 2000 to 2300 K) at 16 to 18 K/ps, with its pressure corrected to DFT's, to 45% of their starting temperature, and then to 300 K in a few ps. r²SCAN then relaxed each glass's atoms and volume at 0 K. So fast a quench leaves more disorder than a real glass has, and the composition may really crystallise or unmix. VASP then calculated the cells in r²SCAN at one k-point, without spin. A cell counts as relaxed if no force is over 0.15 eV/Å. A learned potential proposes how the ions follow a strain, and directions in which it slides are pinned. That can leave one cell's modulus a fifth too high. The moduli are Voigt's averages, an upper bound. Neighbours are counted within the mean of their solid-angle shells, and their means are over the atoms. The mean bond length averages each kind of bond's median. In the list of neighbours alone, the pairs of Y and Zr with any metal are instead counted up to the first minimum in each pair's radial distribution function, pooled over our metallic glasses: 3.88 Å for Cu–Y, 3.82 Å for Cu–Zr, 4.16 Å for Pt–Y, 3.92 Å for Pt–Zr, 4.48 Å for Y–Y, 4.28 Å for Y–Zr and 4.18 Å for Zr–Zr. For Pt–Y the pool was too small, and the cutoff is about 1.31 times the sum of the metallic radii. Those minima are broad, and cutoffs that were 0.1 Å shorter would lower the count around Y by 2% and Zr by 3%. The longest of those pairs needn't touch. The solid-angle shells leave out a large atom's furthest neighbours, so the mean coordination number is under this list's average of 12.9, and the mean bond length is shorter than it would be over this list's pairs. Counts up to those minima weren't in the check against measurements. The formation energy is from the elements' crystals and molecules, whose runs had their own cutoff and k-meshes, with no correction.", "check_against_measurements": {"summary": "Against measurements on amorphous metals, this method's mean error, and its root-mean-square error in a change, were: density 3% high and 9% (31 cases); Young's modulus 9% low and 17% (58 cases, and 2 with no value). Over amorphous materials of all sorts, they were 1% high and 2% for 50 bond lengths, and 1% high and 13% for 53 coordination numbers. No formation energy or thermal conductivity was compared. Magnetisations were compared almost only for alloys rich in Fe, Co and Ni. The spins start parallel, so a dilute alloy can keep a moment here and really be no ferromagnet, as Co₄₅Y₅₅ did, with 0.12 T.", "properties": {"density": {"bar": "missed, with an error in a change of 9%, against a bar of 5.5% and 80% for predicting no change", "least_change_taken_as_resolved": "10%"}, "Young's modulus": {"bar": "missed, with an error in a change of 17% (20% among films), against a bar of 11% and 81% for predicting no change", "least_change_taken_as_resolved": "22%"}}}, "density_g_per_cm3": {"mean": 10.246, "standard_error": 0.025, "cells": 6}, "youngs_modulus_gpa": null, "mean_coordination": {"mean": 11.533, "standard_error": 0.071, "cells": 6}, "mean_bond_length_angstrom": {"mean": 2.893, "standard_error": 0.003, "cells": 6}, "formation_energy_ev_per_atom": {"mean": -0.634, "standard_error": 0.004, "cells": 6}, "reuss_lower_bound_on_youngs_modulus_gpa": null, "neighbours": {"Cu": {"Cu": {"number": 3.649, "median_distance_angstrom": 2.546}, "Pt": {"number": 2.596, "median_distance_angstrom": 2.681}, "Y": {"number": 3.342, "median_distance_angstrom": 3.03}, "Zr": {"number": 1.513, "median_distance_angstrom": 2.872}}, "Pt": {"Cu": {"number": 3.402, "median_distance_angstrom": 2.681}, "Pt": {"number": 1.931, "median_distance_angstrom": 2.967}, "Y": {"number": 3.759, "median_distance_angstrom": 2.993}, "Zr": {"number": 2.017, "median_distance_angstrom": 2.795}}, "Y": {"Cu": {"number": 6.048, "median_distance_angstrom": 3.03}, "Pt": {"number": 5.19, "median_distance_angstrom": 2.993}, "Y": {"number": 3.825, "median_distance_angstrom": 3.765}, "Zr": {"number": 1.968, "median_distance_angstrom": 3.649}}, "Zr": {"Cu": {"number": 4.792, "median_distance_angstrom": 2.872}, "Pt": {"number": 4.875, "median_distance_angstrom": 2.795}, "Y": {"number": 3.444, "median_distance_angstrom": 3.649}, "Zr": {"number": 2.194, "median_distance_angstrom": 3.487}}}, "notes_on_the_results": {"why_null": "Values of youngs_modulus_gpa and reuss_lower_bound_on_youngs_modulus_gpa that aren't known to be sound are left out."}, "run_times": ["melt and quench on the learned potential PET-MAD-S 1.6 (with VASP's single points, to correct its pressure), 6 runs (99 to 101 atoms): 4,486 to 7,352 s each on 4 vCPUs (AMD EPYC, Intel Xeon).", "r²SCAN relaxation in VASP, 6 runs (99 to 101 atoms): 1,024 to 2,280 s each on 16 vCPUs (AMD EPYC, Intel Xeon).", "r²SCAN elastic constants in VASP, 6 runs (99 to 101 atoms): 1,238 to 2,967 s each on 16 vCPUs (AMD EPYC, Intel Xeon)."]}